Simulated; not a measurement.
{"formula": "Cs3RuBr7", "space_group": "P4/mbm", "property": "electric field gradients and quadrupole couplings", "method": {"name": "r²SCAN+rVV10", "program": "dft", "known_error": "In our tests on 74 crystals, none a known magnet or with a U, 83 quadrupole couplings lay typically 10% from the measured ones, but small ones can be far off, and in four salts with nearly degenerate d orbitals Fe's Mössbauer splittings were mostly 1.6 to 3 times too large."}, "notes": ["The gradients are for atoms at rest. Vzz is the tensor's principal value of largest size. A coupling is the size of eQVzz/h, for the isotope's tabulated quadrupole moment Q (Stone, IAEA, INDC(NDS)-0833, 2021). A site's number counts its element's sites in the structure's order.", "The gradients are those of the magnetic state, whose order, uneven filling of the orbitals or slight distortion can give a site a gradient or an asymmetry that the structure's symmetry forbids. Where it makes a site's atoms differ, the largest is given. An NQR line leaves out the hyperfine field of that order, which would split it.", "The remaining notes are on the crystal's structure and ground state.", "Without a U, the gap in r²SCAN+rVV10 of a compound with moments on an open d shell can be several times too narrow.", "r²SCAN+rVV10 can choose the wrong magnetic order, or give one to a crystal that really has none."], "caution": "The crystal's structure or ground state is in some doubt; see the notes after the results.", "values": {"sites": {"Cs1": {"Vzz_1e21_V_per_m2": -5.16, "asymmetry": 0.0, "isotope": "133Cs", "quadrupole_coupling_size_MHz": 0.428, "highest_NQR_line_MHz": 0.092}, "Cs2": {"Vzz_1e21_V_per_m2": 2.06, "asymmetry": 0.11, "isotope": "133Cs", "quadrupole_coupling_size_MHz": 0.171, "highest_NQR_line_MHz": 0.037}, "Ru": {"Vzz_1e21_V_per_m2": 21.6, "asymmetry": 0.07, "isotope": "101Ru", "quadrupole_coupling_size_MHz": 240, "highest_NQR_line_MHz": 71.9}, "Br1": {"Vzz_1e21_V_per_m2": 0.139, "asymmetry": 0.0, "Vzz_axis": "along c (towards a neighbouring Cs)", "isotope": "79Br", "quadrupole_coupling_size_MHz": 1.04, "highest_NQR_line_MHz": 0.518}, "Br2": {"Vzz_1e21_V_per_m2": 38.0, "asymmetry": 0.3, "Vzz_axis": "at right angles to c (towards a neighbouring Ru)", "isotope": "79Br", "quadrupole_coupling_size_MHz": 284, "highest_NQR_line_MHz": 144}, "Br3": {"Vzz_1e21_V_per_m2": 37.4, "asymmetry": 0.12, "Vzz_axis": "towards a neighbouring Ru", "isotope": "79Br", "quadrupole_coupling_size_MHz": 279, "highest_NQR_line_MHz": 140}}}, "structure": {"cell": {"a": 10.381, "c": 7.41}, "sites": [["Cs", "2a", 0, 0, 0], ["Cs", "4h", 0.1765, 0.6765, 0.5], ["Ru", "2d", 0, 0.5, 0], ["Br", "2b", 0, 0, 0.5], ["Br", "4g", 0.1702, 0.6702, 0], ["Br", "8k", 0.3807, 0.8807, 0.2372]], "relaxed_in": "r²SCAN+rVV10", "starting_structure": "a calculated one from the Alexandria database"}, "ground_state": {"method": "r²SCAN+rVV10", "program": "dft", "energy_above_hull_meV_per_atom": 47, "magnetic_order": "antiferromagnetic"}, "notes_on_the_results": {"notes": ["By Löwdin's projections, Br1's p orbital along the axis of Vzz holds 1.83 electrons, and the two across it 1.84 each on average; Br2's p orbital along the axis of Vzz holds 1.56 electrons, and the two across it 1.86 each on average; Br3's p orbital along the axis of Vzz holds 1.55 electrons, and the two across it 1.86 each on average. These counts move charge from anions to cations, so they compare only between sites with like neighbours, and to about 0.03 electron. In our tests such counts followed large changes of a gradient, but not always those of about 10%.", "The remaining notes are on the crystal's structure and ground state.", "The ground state leaves out spin–orbit coupling, which is strong on Ru, and can change or remove the moments, and with them the order and any gap."]}, "run_times": {"this_property": ["r²SCAN+rVV10 single point with electric field gradients (44 atoms, 36 k-points, spin-polarised): 2.5 min on 16 vCPUs (Intel Xeon).", "r²SCAN+rVV10 single point (44 atoms, 36 k-points, spin-polarised): 3.4 min on 16 vCPUs (Intel Xeon).", "Together these used 94 vCPU-minutes."]}}